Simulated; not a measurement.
{"formula": "Li2YNpTe4", "space_group": "P2/m", "property": "magnetic ground state among collinear orders", "method": {"name": "r²SCAN+rVV10", "program": "dft", "known_error": "On compounds of Ce, Yb and the actinides in our tests, it told rightly whether a magnet has a net moment or is an antiferromagnet in 29 of 41, and gave moments to 30 of 43 that have no magnetic order."}, "notes": ["The moments are spins alone, and a site's is that within a sphere whose radius is about 0.4 of its atom's shortest bond.", "A partly filled 5f shell has several states in r²SCAN, and a calculation can end in one that is up to 0.1 eV per atom above the lowest, with another gap and another ranking of the magnetic orders.", "The moments on neptunium are the spins alone, without the orbital moment, which opposes the spin and is usually as large or larger. The real moments on neptunium, and their order, may be quite different, or they may vanish.", "Spin–orbit coupling, which is left out, splits the 5f bands of neptunium, and may change the band gap markedly.", "With moments on an open 5f shell, the gap in r²SCAN+rVV10 was typically one to two thirds of HSE06's in our tests, both without spin–orbit coupling, which may narrow them."], "caution": "Some of these results are doubtful; see the notes after them.", "values": {"magnetic_order": "antiferromagnetic", "kind_of_order_is_decided_in_this_method": false, "net_moment_μB_per_formula_unit": 0.0, "site_moments_μB": {"Np": [3.83, -3.83]}, "list_of_orders_from_another_structure_or_filling": [{"order": "the ground state's order (spins opposed in none of the Np–Np pairs at 4.38 Å, all at 7.47 Å and none at 7.58 Å)", "energy_meV_per_magnetic_atom": -210}, {"order": "spins opposed in all of the Np–Np pairs at 4.38 Å, none at 7.47 Å and none at 7.58 Å", "energy_meV_per_magnetic_atom": -194}, {"order": "parallel spins", "energy_meV_per_magnetic_atom": 0}, {"order": "spins opposed in none of the Np–Np pairs at 4.38 Å, none at 7.47 Å and all at 7.58 Å", "energy_meV_per_magnetic_atom": 0.4}]}, "structure": {"cell": {"a": 7.468, "b": 4.38, "c": 7.582, "beta": 109.77}, "sites": [["Li", "1a", 0, 0, 0], ["Li", "1f", 0, 0.5, 0.5], ["Y", "1e", 0.5, 0.5, 0], ["Np", "1g", 0.5, 0, 0.5], ["Te", "2m", 0.2433, 0, 0.7534], ["Te", "2n", 0.2405, 0.5, 0.2413]], "relaxed_in": "r²SCAN+rVV10", "starting_structure": "a calculated one from the Alexandria database"}, "ground_state": {"method": "r²SCAN+rVV10", "program": "dft", "energy_above_hull_meV_per_atom": 0}, "notes_on_the_results": {"notes": ["By their coarse meshes of k-points, the list's energies can be several meV off.", "The runs in the list of orders had another structure, spin state or filling of the orbitals than the ground state, so their energies don't measure the coupling of its spins.", "Spins are parallel out to 4.38 Å, and opposed in all of the Np–Np pairs at 7.47 Å and in none at 7.58 Å. The spins form alternating (100) layers, 7.0 Å apart.", "This is the lowest state found from eight collinear starts. The list's distances and energies, per Np, are from rougher runs with fewer k-points, on the structure relaxed from parallel spins. With the full k-points, and relaxed only where that promised a gain, this state lies 207 meV per Np below parallel spins. Relaxing this order promised next to no gain, so its structure is the one to which the parallel start relaxed. The list leaves out further states, from +1.7 up.", "Its bands and formation energy have no values with spin–orbit coupling, since the further runs for that didn't find the crystal's gap again, even without the coupling.", "The sizes of their spin moments in μB with the coupling, and in brackets without it, are: Np 3.69 (3.83).", "Its orders lie further apart than couplings of spins could put them, mostly by their fillings of the 5f orbitals, so the order is in doubt."]}}